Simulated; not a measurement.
{"formula": "MnPSe4", "space_group": "C2/m", "property": "lattice thermal conductivity", "of": {"temperature_K": 300}, "method": {"name": "the phonons' Boltzmann equation with three-phonon, four-phonon and isotope scattering but none by electrons or spins, and wave-like tunnelling between branches, on forces from r²SCAN+rVV10", "program": "The DFT code, phono3py 4.13 and FourPhonon 1.3, with our own scripts for the force constants", "known_error": "In our test on six metals, against the lattice's part in published calculations that have the electrons' scattering, three came within 15% and three were about 2 to 4 times too high, and four carbides and nitrides that we checked for their high values were 4 to 9 times too high."}, "notes": ["The crystal is taken as perfectly ordered, and any mixing of its elements on one kind of site, as in a solid solution, would usually lower the conductivity, and greatly if their masses differ widely.", "The conductivity is a mean over directions, for the perfect lattice as it is at 0 K, whether or not that survives to this temperature.", "The force constants were fitted to the forces in 244 randomly displaced supercells, without the long-range forces of Born charges, which need a gap.", "Across weak bonds the value is the least sure: in three layered crystals, other random supercells moved it by 11 to 24%, and the ratio of the best direction to the worst by up to 37%.", "The forces are those of the ferromagnetic state that was calculated, at 0 K. Heat that the spins carry is left out, and so is their scattering of phonons. That scattering would lower the lattice's part, above all where the spins are disordered.", "The strongest bonds set the cubic forces' share, which says little of a loosely held atom.", "The carriers' medians are weighted by the heat that each mode carries, and that of the free path needn't be the product of the other two. These medians follow whichever modes still carry the heat, so more scattering can raise them.", "The carriers' speed along a direction is only its part that way, and the figures that name no direction are of the mean.", "Branches are counted from the lowest at each wavevector.", "The phonons' mesh has 2,090 wavevectors, and a listed mode's share of the heat is that of all its equivalent wavevectors together. The modes nearest Γ also stand for the longer waves that the mesh misses, so their shares, and those of the lowest frequencies, depend on the mesh.", "Tunnelling between branches is in the conductivity, and is left out of the shares of the heat and of the medians.", "The grains' walls are taken to scatter every phonon. The values by axis within one grain include tunnelling.", "An element's sites are numbered in the order in which the structure lists them.", "The heat capacity and the diffusivity too are the vibrations' alone.", "The supercells' electrons are smeared by 0.2 eV, which weakens any anomaly that comes from the Fermi surface.", "Wavevectors q are in the reciprocal axes of the conventional cell.", "The remaining notes are on the crystal's structure and ground state.", "Without a U, r²SCAN+rVV10 can turn an insulating sulfide or selenide with moments into a metal, as r²SCAN did GaV₄S₈ in our tests, though most such metals had no gap in HSE06 either.", "r²SCAN+rVV10 can give a metal moments that are too large, or that the real one lacks, and can choose the wrong order."], "caution": "The crystal's structure or ground state is in some doubt; see the notes after the results.", "values": {"conductivity_W_per_m_K": 9.3, "conductivity_by_axis_W_per_m_K": {"a": 1.8, "b": 12, "c": 15}, "principal_conductivities_W_per_m_K": [1.4, 12, 15], "isotopically_pure_conductivity_W_per_m_K": 9.5, "conductivity_in_100_nm_grains_W_per_m_K": 6.0, "conductivity_by_axis_within_one_100_nm_grain_W_per_m_K": {"a": 0.93, "b": 8.3, "c": 9.2}, "frequency_below_which_heat_is_carried_in_100_nm_grains_cm-1": {"50%": 69, "90%": 146}, "percent_of_heat_by_the_lowest_three_branches_in_100_nm_grains": 72, "lattice_thermal_diffusivity_mm2_per_s": 5.1, "isochoric_heat_capacity_MJ_per_m3_K": 1.82, "heat_carriers": {"median_free_path_nm": 39, "median_speed_km_per_s": 2.5, "median_lifetime_ps": 14, "percent_of_heat_capacity_that_carries_half_the_heat": 2.9}, "heat_carriers_along_the_best_direction": {"median_speed_km_per_s": 2.4, "median_lifetime_ps": 16, "percent_of_heat_capacity_that_carries_half_the_heat": 1.6}, "heat_carriers_along_the_worst_direction": {"median_speed_km_per_s": 1.3, "median_lifetime_ps": 58, "percent_of_heat_capacity_that_carries_half_the_heat": 0.13}, "frequency_below_which_heat_is_carried_cm-1": {"50%": 55, "90%": 123}, "percent_of_heat_by_frequency_cm-1": {"0 to 20": 7, "20 to 40": 27, "40 to 60": 21, "60 to 80": 15, "80 to 100": 13, "100 to 120": 6, "120 to 140": 3, "140 to 160": 1, "160 to 180": 1, "180 to 200": 0, "over 200": 5}, "percent_of_heat_by_branch": {"1": 24, "2": 26, "3": 30, "4": 7, "5": 4, "6": 2, "7 to 18": 7}, "modes_that_carry_the_most_heat": [{"branch": 3, "at": "q = (0, 0, 1/11)", "equivalent_wavevectors": 2, "frequency_cm-1": 26, "speed_km_per_s": 5.2, "lifetime_ps": 110, "percent_of_heat": 1.8}, {"branch": 3, "at": "q = (1/5, 0, −1/11)", "equivalent_wavevectors": 2, "frequency_cm-1": 28, "speed_km_per_s": 5.0, "lifetime_ps": 94, "percent_of_heat": 1.5}, {"branch": 3, "at": "q = (1/5, 1/19, 0)", "equivalent_wavevectors": 4, "frequency_cm-1": 26, "speed_km_per_s": 4.3, "lifetime_ps": 56, "percent_of_heat": 1.2}, {"branch": 3, "at": "q = (1/5, 0, 1/11)", "equivalent_wavevectors": 2, "frequency_cm-1": 27, "speed_km_per_s": 4.7, "lifetime_ps": 88, "percent_of_heat": 1.0}, {"branch": 3, "at": "q = (0, 1/19, 0)", "equivalent_wavevectors": 2, "frequency_cm-1": 24, "speed_km_per_s": 4.7, "lifetime_ps": 67, "percent_of_heat": 0.9}, {"branch": 2, "at": "q = (1/5, 1/19, 0)", "equivalent_wavevectors": 4, "frequency_cm-1": 18, "speed_km_per_s": 3.1, "lifetime_ps": 81, "percent_of_heat": 0.9}, {"branch": 3, "at": "q = (0, 1/19, 1/11)", "equivalent_wavevectors": 4, "frequency_cm-1": 36, "speed_km_per_s": 4.9, "lifetime_ps": 33, "percent_of_heat": 0.9}, {"branch": 3, "at": "q = (1/5, 1/19, −1/11)", "equivalent_wavevectors": 4, "frequency_cm-1": 36, "speed_km_per_s": 4.8, "lifetime_ps": 33, "percent_of_heat": 0.8}], "heat_capacity_weighted_anharmonic_linewidth_percent_of_frequency": 1.7, "cubic_forces_at_classical_thermal_displacements_percent_of_harmonic": 17, "four_phonon_percent_of_heat_carrying_phonons_scattering": 4, "tunnelling_percent_of_conductivity": 1}, "structure": {"cell": {"a": 12.133, "b": 3.484, "c": 6.123, "beta": 99.46}, "sites": [["Mn", "2a", 0, 0, 0], ["P", "2d", 0, 0.5, 0.5], ["Se", "4i", 0.1182, 0, 0.363], ["Se", "4i", 0.3838, 0, 0.1306]], "relaxed_in": "r²SCAN+rVV10", "starting_structure": "a calculated one from the Alexandria database"}, "ground_state": {"method": "r²SCAN+rVV10", "program": "dft", "energy_above_hull_meV_per_atom": 74, "magnetic_order": "ferromagnetic", "kind_of_order_is_decided_in_this_method": false}, "notes_on_the_results": {"notes": ["The direction of the lowest principal value lies 1° from the normal to b and c.", "In r²SCAN+rVV10 the crystal has no gap, or one of under 0.1 eV. Heat that electrons carry, which is most of a good metal's, is left out, and so is their scattering of phonons. In our test, InAs, InSb and black phosphorus, whose calculated gaps are under 0.1 eV, came within 13% of their measured conductivities. Cu, TiC and θ-TaN came within 15% of the lattice's part in published calculations that have that scattering, but W was 4 times as high. Al was about 2 to 3.5 times as high as published even without it. TiN, HfN, TaC and NbC, which were checked for their high values, were 4 to 9 times as high as published lattice parts.", "The conductivity would be 5% higher without four-phonon scattering, and 6% lower in the relaxation-time approximation.", "Our own correction for the longest sound waves, which phono3py's mesh samples poorly, gives 6% of the conductivity.", "By the fitted force constants, the lowest optical mode at Γ is 108 cm⁻¹, with 80% of its kinetic energy on Se (44% on Se1 and 37% on Se2) and 13% on Mn; and the lowest mode of the waves that double the cell, at the zone-boundary point q = (1, 0, 0), is 20 cm⁻¹, moving the atoms mostly along b, with 78% of its kinetic energy on Se (40% on Se2 and 38% on Se1) and 14% on Mn. Under 40 cm⁻¹ the fit can be off by tens of cm⁻¹, and can hide a weak instability. A mode can be low because its atoms are heavy, so these shares needn't show which atom is held most loosely.", "A separate calculation of its harmonic spectrum, by frozen waves, found no imaginary mode at its own wavevectors.", "The remaining notes are on the crystal's structure and ground state.", "The magnetic order is undecided, since the lowest states are too close to rank with confidence."]}, "run_times": {"this_property": ["Drawing of randomly displaced supercells: 2 s on 4 vCPUs (AMD EPYC).", "r²SCAN+rVV10 single point, 248 runs (spin-polarised): from 12 s (18 atoms, 48 k-points) to 92 s (30 atoms, 72 k-points) on 16 vCPUs, summing to 2.1 h.", "phono3py and FourPhonon, phonon Boltzmann transport with three-phonon scattering and randomly sampled four-phonon processes, after a fit of force constants to given forces (6 atoms, 2,090 three-phonon q-points): 4.9 min on 16 vCPUs (AMD EPYC).", "Together these used 36 vCPU-hours."]}}